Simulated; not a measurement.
{"formula": "C14H18O8", "space_group": "P2_1", "property": "band gap", "method": {"name": "HSE06, without phonons or spin–orbit coupling, but for the values that name the coupling", "program": "dft", "known_error": "In our tests on crystals of molecules or rare-gas atoms, HSE06's gap was 2 to 4.6 eV narrower than our G₀W₀'s and 3.8 narrower than one measured band gap, though 0.3 above one edge of absorption."}, "notes": ["Coordinates of k are in the reciprocal axes of the conventional cell."], "caution": "The crystal's structure or ground state is in some doubt; see the notes after the results.", "structure": {"cell": {"a": 10.669, "b": 6.157, "c": 10.988, "beta": 98.85}, "sites": [["C", "2a", 0.0263, 0, 0.3901], ["C", "2a", 0.0594, 0.8248, 0.7807], ["C", "2a", 0.0657, 0.3631, 0.3038], ["C", "2a", 0.098, 0.5353, 0.6341], ["C", "2a", 0.1231, 0.1448, 0.3476], ["C", "2a", 0.1281, 0.0568, 0.9515], ["C", "2a", 0.1552, 0.723, 0.7087], ["C", "2a", 0.1965, 0.2643, 0.9842], ["C", "2a", 0.2355, 0.6106, 0.2894], ["C", "2a", 0.3212, 0.6886, 0.2035], ["C", "2a", 0.3428, 0.1968, 0.4305], ["C", "2a", 0.3674, 0.7539, 0.8223], ["C", "2a", 0.4302, 0.2385, 0.5476], ["C", "2a", 0.4672, 0.6227, 0.9003], ["H", "2a", 0.044, 0.7192, 0.857], ["H", "2a", 0.0639, 0.8591, 0.4426], ["H", "2a", 0.0521, 0.4641, 0.3826], ["H", "2a", 0.1282, 0.3974, 0.9691], ["H", "2a", 0.1653, 0.0698, 0.2731], ["H", "2a", 0.164, 0.4238, 0.6014], ["H", "2a", 0.1928, 0.8469, 0.6523], ["H", "2a", 0.2367, 0.2622, 0.0812], ["H", "2a", 0.2679, 0.2899, 0.9249], ["H", "2a", 0.272, 0.6908, 0.1091], ["H", "2a", 0.3566, 0.8494, 0.2318], ["H", "2a", 0.4016, 0.5761, 0.2108], ["H", "2a", 0.4143, 0.1203, 0.6176], ["H", "2a", 0.4087, 0.3988, 0.582], ["H", "2a", 0.4404, 0.1932, 0.1039], ["H", "2a", 0.4642, 0.4546, 0.869], ["H", "2a", 0.4497, 0.6232, 0.9958], ["H", "2a", 0.4717, 0.7351, 0.4681], ["O", "2a", 0.1089, 0.0283, 0.8281], ["O", "2a", 0.0948, 0.928, 0.0236], ["O", "2a", 0.1465, 0.4745, 0.2316], ["O", "2a", 0.2221, 0.1755, 0.4521], ["O", "2a", 0.2447, 0.6565, 0.3977], ["O", "2a", 0.2608, 0.6347, 0.7929], ["O", "2a", 0.3785, 0.9399, 0.7904], ["O", "2a", 0.3728, 0.186, 0.3287]], "relaxed_in": "r²SCAN+rVV10", "starting_structure": "a measured one from the Crystallography Open Database"}, "values": {"band_gap_eV": 6.33, "gap_type": "direct", "valence_top_at": "zone-boundary point k = (0.5, 0, 0)", "conduction_bottom_at": "zone-boundary point k = (0.5, 0, 0)", "least_direct_gap_eV": 6.33, "band_gap_with_spin_orbit_eV": 6.33}, "ground_state": {"method": "r²SCAN+rVV10", "program": "dft", "energy_above_hull_meV_per_atom": 204, "band_gap_eV": 5.17, "magnetic_order": "none"}, "notes_on_the_results": {"notes": ["Spin–orbit coupling doesn't change the gap in r²SCAN on this structure, and so is taken not to change HSE06's.", "The remaining notes are on the crystal's structure and ground state.", "The crystal's relaxation moved far from the starting structure.", "Its volume ends 8% smaller and its cell's b ends 7% shorter than in the measured structure from which it began. The calculation leaves out thermal and zero-point expansion."]}, "run_times": {"this_property": ["HSE06 single point with band energies (80 atoms, 12 k-points, bands at 6 k-points): 44 s on 32 vCPUs (Intel Xeon).", "r²SCAN single point, 2 runs (80 atoms): 9 s (18 k-points) and 25 s (54 k-points) on 16 vCPUs (AMD EPYC).", "r²SCAN single point with band energies, 3 runs (80 atoms, 18 k-points): from 28 s (bands at 15 k-points) to 43 s (bands at 51 k-points) on 16 vCPUs, summing to 1.9 min.", "r²SCAN+SOC single point with band energies (80 atoms, 18 k-points, with a search for the band edges over many further k-points): 3.0 min on 16 vCPUs (AMD EPYC).", "Together these used 1.9 vCPU-hours.", "Of these, the runs added for a study of the band edges with spin–orbit coupling (methods run: r²SCAN, r²SCAN+SOC) used 88 vCPU-minutes.", "A calculation may also rest on runs that weren't added for it."]}}